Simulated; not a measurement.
{"material": "amorphous Hf₇₄Si₂₆ oxide", "nominal_atomic_percent": {"Hf": 24.67, "O": 66.67, "Si": 8.67}, "how_its_cells_were_made": "The learned potential PET-MAD-S 1.6 cooled 6 melts of about 102 atoms (starting temperature 4300 to 4400 K) at 94 to 98 K/ps, with its pressure corrected to DFT's, to 45% of their starting temperature, and then to 300 K in a few ps. VASP, in r²SCAN+rVV10 without spin, then relaxed each glass's atoms and volume at 0 K. Springs kept the hot anions from pairing. So fast a quench leaves more disorder than a real glass has, and the composition may really crystallise or unmix.", "cells": 6, "density": {"method": "The volume that VASP's r²SCAN+rVV10 gave after the learned potential's quench.", "known_error": "It was 4% from the measured density (root mean square) in 45 oxide glasses and dense films.", "g_per_cm3": 7.42}, "thermal_conductivity": {"method": "Calculated by the harmonic theory of Allen and Feldman, in r²SCAN+rVV10 without spin, by our plane-wave PAW DFT code. That relaxed each cell's atoms again at its volume, to 0.003 eV/Å, and found its force constants by perturbation theory, at 500 eV and Γ. They were interpolated to 4×4×4 wavevectors, with the long-ranged forces of the Born charges. A mode's diffusivity sums its couplings to the others by the heat flux, and we gave that sum's delta function a Gaussian's standard deviation of 1.2 meV, which is four spacings of the lower half of the modes. The modes have Bose–Einstein statistics, and the structure is frozen at every temperature. Anharmonicity, the long free paths of sound waves, any electrons' heat and a film's interfaces are left out.", "known_error": "It usually reads low, and it failed its check on films. For about 55 bulk oxide glasses at room temperature, it gave a median 0.8 of the measured value, and 0.65 to 1.1 for eight in ten. About a quarter of those were measured as diffusivities, which we multiplied by our own heat capacities. For 19 oxide and nitride films the median was 0.8 too, but that range was 0.5 to 1.6, and it predicted the changes between one laboratory's films no better than assuming none. In–Zn and In–Ga–Zn oxides read 0.45 to 0.75, and no oxide of Hf or Zr could be checked. Other temperatures are nearly unchecked, and the cold values can be much lower still, as Si₃N₄'s was at 100 K.", "numerical_tests": "In tests on three to fourteen oxide cells each, other k-points, a higher cutoff or HSE06 moved the value at 300 K by under 2%. Twice the atoms moved Al₂O₃'s by 2%, and SiO₂'s by −1 ± 8%. VASP's force constants, with our own sum, agreed within 3% in two cells.", "cautions": ["Some of these results are doubtful; see the notes after them."], "at_300_k_w_per_m_k": 0.678, "its_standard_error_over_the_cells": 0.02, "by_cell_at_300_k_w_per_m_k": {"1": 0.725, "2": 0.661, "3": 0.758, "4": 0.624, "5": 0.663, "6": 0.635}, "thermal_diffusivity_at_300_k_mm2_per_s": 0.293, "by_temperature_w_per_m_k": {"100 K": 0.339, "150 K": 0.462, "200 K": 0.556, "250 K": 0.626, "300 K": 0.678, "400 K": 0.744, "500 K": 0.783, "600 K": 0.807}, "notes_on_the_results": {"cautions": ["In cell 4, some interpolated modes away from Γ are imaginary, and are left out."]}}, "minimum_thermal_conductivity": {"method": "Cahill and Pohl's formula, for comparison, with the speeds of sound from Voigt's averages of VASP's r²SCAN+rVV10 elastic constants. For those a learned potential proposed how the ions follow a strain.", "known_error": "For about 75 oxides and nitrides, the value at 300 K was a median 1.0 times the measured one, and 0.7 to 1.6 for eight in ten. Such cells' Young's moduli average about a fifth under the measured ones, so the speeds are probably a tenth low.", "longitudinal_and_transverse_speeds_km_per_s": [4.74, 2.54], "at_300_k_w_per_m_k": 0.9, "at_high_temperature_w_per_m_k": 1.0}, "thermodynamics": {"method": "Our harmonic sums over the same r²SCAN+rVV10 modes of our DFT code, at constant volume.", "known_error": "They weren't checked against measurements. They leave out anharmonicity, expansion, the glass transition and the configurational entropy.", "heat_capacity_j_per_g_k": {"100 K": 0.128, "150 K": 0.191, "200 K": 0.242, "250 K": 0.281, "300 K": 0.312, "400 K": 0.353, "500 K": 0.377, "600 K": 0.393}, "vibrational_entropy_at_300_k_j_per_k_and_mole_of_atoms": 18.7, "zero_point_energy_mev_per_atom": 77.1}, "vibrations": {"method": "Our sums over the same harmonic r²SCAN+rVV10 modes and Allen–Feldman diffusivities of our DFT code, with the cells pooled. A participation ratio is 1 where all atoms share a mode's energy equally.", "known_error": "They weren't checked against measurements. In four cells of various glasses, VASP's wavenumbers agreed within about 5 cm⁻¹ (root mean square). So small a cell describes the lowest band poorly, and overstates a localised mode's participation ratio.", "columns": ["per cent of the modes", "their mean diffusivity in mm²/s", "per cent of the conductivity at 300 K", "their mean participation ratio at Γ", "per cent of the infrared intensity at Γ, by the Born charges of every cell"], "by_wavenumber_per_cm": {"0 to 100": [9.2, 0.517, 22.5, 0.21, 0.6], "100 to 200": [17.3, 0.321, 25.6, 0.28, 3.5], "200 to 300": [14.3, 0.238, 14.5, 0.35, 11.7], "300 to 400": [12.8, 0.248, 12.1, 0.33, 16.8], "400 to 500": [12.4, 0.249, 10.2, 0.3, 17.8], "500 to 600": [11.4, 0.251, 7.9, 0.28, 13.0], "600 to 700": [6.8, 0.269, 4.2, 0.25, 7.5], "700 to 800": [4.8, 0.176, 1.6, 0.15, 6.0], "800 to 900": [3.6, 0.106, 0.5, 0.09, 5.2], "900 to 1000": [4.2, 0.127, 0.6, 0.09, 9.5], "1000 to 1100": [2.3, 0.144, 0.3, 0.06, 5.7], "1100 to 1200": [0.7, 0.1, 0.0, 0.03, 2.4], "1200 to 1300": [0.1, 0.053, 0.0, 0.02, 0.2]}}, "dielectric_response": {"method": "Perturbation theory in r²SCAN+rVV10 by our DFT code, on a shifted 2×2×2 mesh, with the ions' part from the harmonic modes at Γ. One soft mode can dominate that part in a cell, so these are medians over every cell.", "known_error": "These weren't themselves checked against measurements. In 356 oxide cells both constants were a median 2% above those of a method in VASP, whose static constant erred by about 25% against measured oxides. That one was 1.6 to 1.8 times too high for five of nine films with much La or Zr, and only 0.4 to 0.6 of the four highest measured constants, those of Nb₂O₅, SrTa₂O₆, LaLuO₃ and a bismuth borate.", "electronic_dielectric_constant": 3.67, "static_dielectric_constant": 13.5, "mean_born_charges_e": {"Hf": 4.77, "O": -2.24, "Si": 3.55}}, "run_times": ["r²SCAN+rVV10 relaxation, perturbation theory with a field and Allen–Feldman sums in our DFT code, 6 runs (99 to 102 atoms): 712 to 804 s each on 16 vCPUs (AMD EPYC)."]}